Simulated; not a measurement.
{"formula": "Ag5Se2S", "space_group": "Imm2", "property": "plasma frequency and Fermi velocity", "method": {"name": "r²SCAN", "program": "The DFT code and BoltzTraP2 26.3.1", "known_error": "In our tests on 28 metals, its plasma frequencies missed the measured ones by 13% in the median and were mostly too high, most of all in the magnets Fe and FeSn, at 1.7 and 2.6 times the measured."}, "notes": ["BoltzTraP2 interpolated the bands from 520 irreducible k-points. The sums over the Fermi surface are at 300 K, without spin–orbit coupling. The plasma frequency is Drude's, unscreened. All electrons are taken to have one mean free path λ, which isn't calculated. Correlations that make electrons heavier are left out."], "structure": {"cell": {"a": 4.429, "b": 12.724, "c": 6.223}, "sites": [["Ag", "2a", 0, 0, 0], ["Ag", "4d", 0, 0.3316, 0.4221], ["Ag", "4d", 0, 0.3319, 0.9092], ["Se", "4d", 0, 0.1528, 0.6682], ["S", "2b", 0, 0.5, 0.6855]], "relaxed_in": "r²SCAN", "starting_structure": "a calculated one from the Alexandria database"}, "values": {"plasma_frequency_eV": 2.66, "rms_fermi_velocity_1e5_m_per_s": 3.49, "resistivity_times_mean_free_path_1e-16_ohm_m2": 25.6, "lowest_plasma_frequency_eV": 2.53, "highest_plasma_frequency_eV": 2.91, "resistivity_times_mean_free_path_along_best_axis_1e-16_ohm_m2": 22.1, "resistivity_times_mean_free_path_along_worst_axis_1e-16_ohm_m2": 29.6}, "ground_state": {"method": "r²SCAN", "program": "dft", "energy_above_hull_meV_per_atom": 58, "magnetic_order": "none"}, "notes_on_the_results": {"notes": ["The plasma frequency is 2.91 eV along a, 2.53 along b and 2.53 along c, with a root mean square of 2.66. On their own k-mesh, these sums have 0.49 states per eV and atom at the Fermi level.", "The resistivity times λ is 22.1 × 10⁻¹⁶ Ω m² along a, 26.3 along c and 29.6 along b, with a harmonic mean of 25.6."]}, "run_times": {"this_property": ["r²SCAN single point with band energies (8 atoms, 243 k-points, bands at 77 k-points): 26 s on 4 vCPUs (AMD EPYC).", "r²SCAN single point with band energies, 4 runs (8 atoms, 243 k-points): from 18 s (bands at 210 k-points) to 22 s (bands at 320 k-points) on 16 vCPUs (AMD EPYC), summing to 81 s.", "BoltzTraP2, band interpolation and Boltzmann transport, 3 runs (8 atoms, 4 bands): from 2 s (210 irreducible k-points) to 4 s (520 irreducible k-points) on 4 vCPUs (AMD EPYC), summing to 9 s.", "Together these used 24 vCPU-minutes."]}}